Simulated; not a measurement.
{"formula": "MgPd2F8", "space_group": "C2/m", "property": "phonon spectrum", "method": {"name": "harmonic phonons by finite displacements in r²SCAN", "program": "Our DFT code for the forces and phonopy 4.13 for the interpolation, with our own scripts for the force constants and sums", "known_error": "In our tests of r²SCAN, 11 of 136 crystals with a measured structure had an imaginary mode, and in 7 crystals whose lowest mode was at 20i to 73i cm⁻¹, VASP's lay within 9 cm⁻¹ of it."}, "notes": ["The force constants are from frozen waves at 8 distinct wavevectors, on a superlattice that is at least 9 Å across.", "Its magnetic state has less symmetry than its space group, as has any distortion that comes with it, which can split modes, and where it makes two kinds of one named point, the softer is listed.", "The LO–TO splitting is from Born charges and ε∞ found by perturbation theory in our DFT code with PBEsol+U, on the crystal as relaxed in PBEsol+U, with a U of 3.5 eV on Pd, so the longitudinal modes and the highest frequency are less sure than the rest.", "The optical frequencies at Γ are without the shift of the longitudinal modes.", "The zone's boundary is listed only where a wave doubles the cell.", "The dispersion's lines are in the reciprocal axes of the conventional cell, and run from Γ up to the wave that doubles the primitive cell. A point with * is interpolated, which is least sure for the lowest branches, and can make a real mode imaginary. At ζ = 0 the longitudinal modes have their shift for that direction. On a superlattice under 10 Å across, a low mode with * can be off by half or more, as one was in our test of HfVGe. The moments make some equivalent directions unlike. Each line is only one of those, and its indices don't say which.", "A negative frequency is an imaginary one.", "Wavevectors q are in the reciprocal axes of the conventional cell.", "The remaining notes are on the crystal's structure and ground state.", "r²SCAN can choose the wrong magnetic order, or give one to a crystal that really has none."], "caution": "Some of these results are doubtful; see the notes after them.", "structure": {"cell": {"a": 9.028, "b": 6.631, "c": 4.541, "beta": 94.04}, "sites": [["Mg", "2a", 0, 0, 0], ["Pd", "4i", 0.3753, 0, 0.7499], ["F", "4i", 0.1622, 0, 0.7381], ["F", "4i", 0.404, 0, 0.2487], ["F", "8j", 0.1187, 0.2086, 0.2379]], "relaxed_in": "r²SCAN", "starting_structure": "a calculated one from the Alexandria database"}, "values": {"has_imaginary_modes": null, "highest_frequency_cm-1": 654, "optical_frequencies_at_gamma_cm-1": [89, 103, 117, 124, 158, 163, 182, 196, 222, 227, 231, 237, 248, 251, 269, 269, 284, 301, 342, 344, 348, 394, 451, 471, 530, 555, 558, 563, 589, 611], "highest_longitudinal_frequency_at_gamma_cm-1": 654, "frequencies_at_zone_boundary_cm-1": {"q = (0, 0, 1/2)": [-11, 48, 62, 89, 93, 111, 128, 145, 162, 199, 213, 215, 235, 236, 240, 243, 250, 254, 262, 290, 296, 317, 347, 368, 403, 446, 469, 536, 549, 557, 561, 590, 597], "q = (1, 0, 0)": [53, 66, 78, 95, 124, 134, 142, 152, 154, 179, 194, 207, 219, 220, 224, 250, 258, 264, 283, 288, 298, 323, 345, 352, 392, 459, 503, 551, 553, 569, 571, 592, 619], "q = (1/2, 1/2, 0)": [66, 69, 75, 90, 97, 116, 128, 134, 151, 174, 206, 230, 232, 241, 248, 254, 263, 272, 279, 281, 300, 318, 336, 354, 406, 460, 466, 532, 539, 564, 588, 625, 651], "q = (1, 0, 1/2)": [66, 97, 101, 101, 124, 130, 137, 155, 163, 186, 187, 207, 210, 220, 223, 237, 245, 272, 275, 288, 294, 317, 341, 360, 394, 461, 472, 552, 555, 556, 561, 589, 594], "q = (1/2, 1/2, 1/2)": [78, 82, 94, 94, 102, 114, 139, 149, 155, 174, 196, 204, 228, 237, 245, 251, 266, 271, 277, 283, 287, 307, 344, 352, 395, 450, 465, 527, 534, 567, 585, 598, 623]}, "dispersion_cm-1": {"(ζ, 0, 0)": {"ζ = 0": [0, 0, 0, 89, 103, 117, 124, 158, 163, 182, 196, 222, 227, 231, 237, 251, 254, 269, 269, 287, 301, 342, 344, 351, 414, 451, 472, 530, 558, 563, 563, 611, 653], "ζ = 1/2*": [30, 36, 75, 106, 112, 119, 137, 140, 168, 180, 196, 216, 220, 222, 239, 247, 259, 266, 267, 293, 300, 331, 346, 348, 407, 466, 477, 538, 554, 565, 566, 604, 638], "ζ = 1": [53, 66, 78, 95, 124, 134, 142, 152, 154, 179, 194, 207, 219, 220, 224, 250, 258, 264, 283, 288, 298, 323, 345, 352, 392, 459, 503, 551, 553, 569, 571, 592, 619]}, "(0, ζ, 0)": {"ζ = 0": [0, 0, 0, 89, 103, 117, 125, 158, 163, 182, 196, 222, 227, 237, 244, 248, 251, 269, 269, 284, 301, 342, 348, 382, 394, 451, 471, 530, 555, 558, 589, 611, 648], "ζ = 1/2*": [52, 67, 83, 91, 97, 102, 125, 141, 145, 187, 203, 225, 239, 243, 247, 252, 268, 274, 279, 284, 291, 321, 337, 359, 393, 453, 476, 532, 538, 589, 591, 604, 649], "ζ = 1": [53, 66, 78, 95, 124, 134, 142, 152, 154, 179, 194, 207, 219, 220, 224, 250, 258, 264, 283, 288, 298, 323, 345, 352, 392, 459, 503, 551, 553, 569, 571, 592, 619]}, "(0, 0, ζ)": {"ζ = 0": [0, 0, 0, 89, 103, 117, 124, 158, 164, 182, 196, 222, 227, 231, 237, 251, 257, 269, 269, 301, 316, 342, 344, 377, 398, 451, 472, 530, 556, 558, 563, 590, 611], "ζ = 1/4*": [31, 31, 65, 78, 98, 108, 122, 154, 161, 182, 212, 216, 235, 240, 240, 246, 248, 261, 267, 295, 309, 332, 345, 374, 397, 448, 470, 532, 552, 558, 562, 589, 604], "ζ = 1/2": [-11, 48, 62, 89, 93, 111, 128, 145, 162, 199, 213, 215, 235, 236, 240, 243, 250, 254, 262, 290, 296, 317, 347, 368, 403, 446, 469, 536, 549, 557, 561, 590, 597]}}, "density_of_states": {"bin_width_cm-1": 40, "percent_of_modes": [1, 5, 11, 10, 5, 12, 14, 9, 6, 3, 1, 6, 0, 6, 8, 3, 0], "percent_imaginary": "<0.1"}, "mean_frequency_cm-1": null, "zero_point_energy_meV_per_atom": null, "vibrational_entropy_J_per_K_mol_atoms": null, "isochoric_heat_capacity_J_per_K_mol_atoms": null}, "ground_state": {"method": "r²SCAN", "program": "our DFT code", "energy_above_hull_meV_per_atom": 79, "magnetic_order": "antiferromagnetic", "kind_of_order_is_decided_in_this_method": false}, "notes_on_the_results": {"notes": ["It isn't settled whether any mode is imaginary. The lowest calculated mode is 11i cm⁻¹ at q = (0, 0, 1/2). That mode's stiffness is within the calculation's noise of zero. It has 97% of its kinetic energy on F. F moves furthest.", "The sums over the modes don't count as values, since they need every mode to be real, which is in doubt. With every imaginary mode taken as a real one of the same size, the sums over the zone give a mean frequency of 293 cm⁻¹, a zero-point energy of 54.5 meV per atom, and at 298 K an entropy of 23.5 and a heat capacity of 20.6 J/(K·mol of atoms). The lowest gap in the spectrum runs from 382 to 390 cm⁻¹.", "The forces are those of its calculated antiferromagnetic order at 0 K.", "The remaining notes are on the crystal's structure and ground state.", "The magnetic order is undecided, since a start with parallel spins from this structure ends lower.", "Relaxed from the crystal's structure, a start with parallel spins ends as low or lower, so the magnetic order is in doubt.", "Without a U, the gap in r²SCAN of a compound with moments on an open d shell can be several times too narrow."]}, "run_times": {"this_property": ["Our DFT code, r²SCAN single point, 163 runs (spin-polarised): from 9 s (22 atoms, 96 k-points) to 83 s (44 atoms, 48 k-points) on 16 vCPUs, summing to 1.7 h.", "Our DFT code, PBEsol+U single point, 4 runs (22 atoms, spin-polarised): from 15 s (24 k-points, light settings) to 18 s (36 k-points) on 4 vCPUs (Intel Xeon), summing to 68 s.", "Our DFT code, PBEsol+U single point (22 atoms, 168 k-points, spin-polarised): 31 s on 16 vCPUs (Intel Xeon).", "Our DFT code, PBEsol+U search for the lowest filling of the orbitals, 2 runs (22 atoms, 12 k-points, spin-polarised, light settings): 11 to 16 s each on 4 vCPUs (Intel Xeon).", "Our DFT code, PBEsol+U relaxation (22 atoms, 36 k-points, spin-polarised, 8 steps): 21 s on 16 vCPUs (Intel Xeon).", "Our DFT code, PBEsol+U single point with band energies, 3 runs (22 atoms, 168 k-points, spin-polarised): from 30 s (bands at 80 k-points) to 44 s (bands at 151 k-points) on 16 vCPUs (Intel Xeon), summing to 1.8 min.", "Our DFT code, PBEsol+U DFPT permittivity and Born charges with their ground state (22 atoms, 60 k-points, further k-points of its own for the field's response, spin-polarised): 1.8 min on 16 vCPUs (Intel Xeon).", "phonopy, phonon spectrum and thermal properties from given force constants (11 atoms): 5 s on 4 vCPUs (AMD EPYC).", "phonopy, phonon density of states from given force constants (11 atoms): 3 s on 4 vCPUs (AMD EPYC).", "phonopy, phonon dispersion from given force constants (11 atoms): 2 s on 4 vCPUs (AMD EPYC).", "Together these used 28 vCPU-hours."]}}